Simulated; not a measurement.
{"formula": "Ca4AgAu5", "space_group": "P4/mmm", "property": "plasma frequency and Fermi velocity", "method": {"name": "r²SCAN", "program": "The DFT code and BoltzTraP2 26.3.1", "known_error": "In our tests on 28 metals, its plasma frequencies missed the measured ones by 13% in the median and were mostly too high, most of all in the magnets Fe and FeSn, at 1.7 and 2.6 times the measured."}, "notes": ["BoltzTraP2 interpolated the bands from 630 irreducible k-points. The sums over the Fermi surface are at 300 K, without spin–orbit coupling. The plasma frequency is Drude's, unscreened. All electrons are taken to have one mean free path λ, which isn't calculated. Correlations that make electrons heavier are left out."], "values": {"plasma_frequency_eV": 5.17, "rms_fermi_velocity_1e5_m_per_s": 7.04, "resistivity_times_mean_free_path_1e-16_ohm_m2": 14.2, "lowest_plasma_frequency_eV": 4.61, "highest_plasma_frequency_eV": 5.43, "resistivity_times_mean_free_path_along_best_axis_1e-16_ohm_m2": 12.6, "resistivity_times_mean_free_path_along_worst_axis_1e-16_ohm_m2": 19.3}, "structure": {"cell": {"a": 3.609, "c": 17.058}, "sites": [["Ca", "2g", 0, 0, 0.1822], ["Ca", "2g", 0, 0, 0.3944], ["Ag", "1a", 0, 0, 0], ["Au", "1d", 0.5, 0.5, 0.5], ["Au", "2h", 0.5, 0.5, 0.084], ["Au", "2h", 0.5, 0.5, 0.2882]], "relaxed_in": "r²SCAN", "starting_structure": "a calculated one from the Alexandria database"}, "ground_state": {"method": "r²SCAN", "program": "dft", "energy_above_hull_meV_per_atom": 55, "magnetic_order": "none"}, "notes_on_the_results": {"notes": ["The plasma frequency is 5.43 eV in the ab plane and 4.61 along c, with a root mean square of 5.17. On their own k-mesh, these sums have 0.46 states per eV and atom at the Fermi level.", "The resistivity times λ is 12.6 × 10⁻¹⁶ Ω m² in the ab plane and 19.3 along c, with a harmonic mean of 14.2."]}, "run_times": {"this_property": ["r²SCAN single point with band energies (10 atoms, 256 k-points, bands at 45 k-points): 21 s on 4 vCPUs (AMD EPYC).", "r²SCAN single point with band energies, 6 runs (10 atoms, 256 k-points): from 9 s (bands at 255 k-points) to 21 s (bands at 630 k-points) on 16 vCPUs (AMD EPYC), summing to 99 s.", "BoltzTraP2, band interpolation and Boltzmann transport, 4 runs (10 atoms): from 13 s (9 bands, 110 irreducible k-points) to 20 s (9 bands, 255 irreducible k-points) on 4 vCPUs (AMD EPYC), summing to 68 s.", "Together these used 32 vCPU-minutes."]}}